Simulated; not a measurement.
{"formula": "Tl2BiSbTe4", "space_group": "P2/m", "property": "band gap", "method": {"name": "HSE06, without phonons or spin–orbit coupling, but for the values that name the coupling", "program": "dft", "known_error": "In our tests on 56 compounds of Tl, Pb or Bi, HSE06 without spin–orbit coupling missed the measured gap by 0.5 eV on average, and was usually too wide."}, "notes": ["The change that spin–orbit coupling makes to the gap is from HSE06 made self-consistent with it.", "The gap with the coupling is the one to compare with measurement.", "In our tests on 16 gaps under 4 eV, HSE06 with the coupling was 0.2 eV narrower than measured on average, and it can be 1 eV narrower in an ionic crystal."], "caution": "Some of these results are doubtful; see the notes after them.", "values": {"band_gap_eV": 0.46, "gap_type": "direct", "valence_top_at": "Γ", "conduction_bottom_at": "Γ", "least_direct_gap_eV": 0.46, "band_gap_with_spin_orbit_eV": 0.08, "gap_type_with_spin_orbit": "indirect", "least_direct_gap_with_spin_orbit_eV": 0.16}, "structure": {"cell": {"a": 7.76, "b": 4.48, "c": 8.24, "beta": 108.25}, "sites": [["Tl", "1a", 0, 0, 0], ["Tl", "1e", 0.5, 0.5, 0], ["Bi", "1f", 0, 0.5, 0.5], ["Sb", "1g", 0.5, 0, 0.5], ["Te", "2m", 0.2461, 0, 0.7246], ["Te", "2n", 0.2642, 0.5, 0.2782]], "relaxed_in": "r²SCAN+rVV10", "starting_structure": "a calculated one from the Materials Project"}, "ground_state": {"method": "r²SCAN+rVV10", "program": "dft", "energy_above_hull_meV_per_atom": 2, "band_gap_eV": 0.34, "band_gap_with_spin_orbit_eV": 0.0, "magnetic_order": "none"}, "notes_on_the_results": {"notes": ["In so narrow a gap the coupling may have inverted the bands, which this calculation doesn't check."]}, "run_times": {"this_property": ["HSE06 single point with band energies, 3 runs (8 atoms): from 20 s (16 k-points, bands at 2 k-points) to 53 s (45 k-points, bands at 3 k-points) on 16 vCPUs, summing to 1.7 min.", "HSE06+SOC single point with band energies, 3 runs (8 atoms, 45 k-points): from 2.5 min (bands at 2 k-points) to 3.2 min (bands at 7 k-points) on 32 vCPUs (AMD EPYC), summing to 8.9 min.", "Together these used 5.2 vCPU-hours."]}}